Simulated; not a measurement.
{"formula": "CdGeN2", "space_group": "Pna2_1", "property": "point defect", "of": {"defect": "Ge vacancy"}, "method": {"name": "HSE06 supercell at one k-point, with the atoms held where r²SCAN left them after a search in PBEsol, and corrected for its size", "program": "VASP 6.6.1, with our DFT code for the band gap and the permittivities, and pydefect 0.10.1 for the correction", "known_error": "This sort of defect wasn't checked systematically, but donors' levels deeper than 0.1 eV were 0.3 eV from measured ones on average, and anion vacancies' 0.5 eV."}, "notes": ["Charges from +2 to −4 were calculated, in a supercell of 64 atoms whose images lie 10.4 Å apart. There, at one mean-value k-point, away from Γ, VASP relaxed 66 defect structures with PBEsol, and then, with r²SCAN, the best at each charge that the defect held. A relaxation stops, often at its first step in the second functional, once it is predicted to gain under 4 meV more in the first or 8 meV in the second, and that gain is counted. One that runs out of steps may have up to 50 meV left. The size correction (after Kumagai and Oba) uses a static permittivity of 10.8 to 11.9 by axis.", "At a charge of −2 or above, the vacancy's holes can bond the anions around it in many ways. So further starting structures brought those anions together, or moved one towards the empty site. The most promising new structures, if any, were also relaxed in r²SCAN, and count where it finds them clearly lower. A still lower one isn't ruled out.", "The remaining notes are on the crystal's structure and ground state.", "The gap in r²SCAN is typically 20 to 30% too narrow, by our tests."], "caution": "Some of these results are doubtful; see the notes after them.", "structure": {"cell": {"a": 5.613, "b": 6.891, "c": 5.425}, "sites": [["Cd", "4a", 0.0789, 0.1236, 0], ["Ge", "4a", 0.0662, 0.6254, 0.0033], ["N", "4a", 0.0475, 0.5928, 0.3435], ["N", "4a", 0.1143, 0.1576, 0.4151]], "relaxed_in": "r²SCAN", "starting_structure": "a calculated one from the Materials Project"}, "values": {"host_band_gap_eV": 2.27, "stable_charges": [2, 0], "further_charges_may_be_stable": true, "transition_levels": [{"charges": "+2/0", "above_valence_band_eV": 1.62, "below_conduction_band_eV": 0.65}]}, "ground_state": {"method": "r²SCAN", "program": "our DFT code", "energy_above_hull_meV_per_atom": 0, "magnetic_order": "none"}, "notes_on_the_results": {"notes": ["VASP then ran HSE06 on four of the defect's structures and on the perfect cell, with the atoms held. Those are the states that were stable in r²SCAN or might become so, and the hybrid hasn't tested any other charge. The valence-band top is the perfect cell's highest level, moved by r²SCAN's step from its k-point to the true top, and the gap of 2.3 eV is HSE06's by our DFT code.", "As the Fermi level rises through the gap, the defect's charge goes from +2 to 0. (+2/0) lies 1.62 eV above the valence-band top and 0.65 eV below the conduction-band bottom. It takes more than one electron at once, but there the charge +1 lies 0.01 eV higher, so near that a negative U isn't shown. No negative state was found to be stable in the gap.", "Counting from the valence-band top, the study from r²SCAN's energies, in the same gap, has (+2/+1) at 1.48 eV; (+1/0) unsettled at 1.82 eV. That study's energy at a charge of +1 isn't plain r²SCAN's, whose self-interaction tends to spread a carrier. The trapped electron's energy is taken from its orbital, as calculated in the same structure without that carrier. Not all of that study's levels are settled.", "At a charge of 0, one N atom nearby moves 2.1 Å, into the empty site, and then has 2 N at 1.26 to 1.39 Å, while one other N atom moves 1.8 Å towards the site, and 4 atoms have between them formed 3 N–N bonds of 1.26 to 1.39 Å. At a charge of +2, one N atom nearby moves 2.5 Å, into the empty site, and then has 3 N at 1.35 to 1.38 Å.", "At a charge of +2, HSE06 leaves a force of 1.2 eV/Å, net of any in the perfect cell, on an atom, so that state might gain up to some tenths of an eV by relaxing. With self-interaction taken out, the study in r²SCAN traps an electron 0.79 eV from the conduction-band bottom, at a charge of +1. Methods can differ by half an eV or more on such a carrier, even on one structure.", "At a charge of +2 it has in effect become N on Ge's site beside a vacancy of N. No barrier to that change was calculated, so a plain vacancy may persist, with other levels. Only the nearest neighbours are listed, so longer bonds may be left out."]}, "run_times": {"this_property": ["Our DFT code, r²SCAN single point (16 atoms, 48 k-points): 8 s on 4 vCPUs (Intel Xeon 6975P-C).", "Our DFT code, HSE06 single point with band energies (16 atoms, 90 k-points, bands at 1 k-point): 1.9 min on 16 vCPUs (AMD EPYC).", "Our DFT code, r²SCAN single point with band energies (16 atoms, 108 k-points, bands at 4 k-points): 14 s on 4 vCPUs (AMD EPYC 9R45).", "Our DFT code, r²SCAN DFPT Γ-point phonons, permittivity and Born charges with their ground state (16 atoms, 120 k-points, further k-points of its own for the field's response): 9 s on one H100 GPU.", "pydefect, finite-size charge corrections, 65 runs: 2 to 3 s each on 4 vCPUs, summing to 2.7 min.", "Its runs, timed or not, include those on the perfect crystal, and the semilocal search for the defect's structures."]}}